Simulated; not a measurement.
{"formula": "Rb2UOS3", "space_group": "Immm", "property": "Bader charges", "method": {"name": "r²SCAN+rVV10, with Bader's analysis of the density", "program": "our DFT code", "known_error": "In our tests on over 100 crystals, our DFT code's and VASP's mean charges of an element differed by 0.01 e in the median, and by about 0.3 e at most, in perchlorates, where our DFT code's match a calculation with all the electrons."}, "notes": ["A Bader charge is not an oxidation state: in a salt it's usually smaller, and in an alloy it also counts how the atoms share the space.", "Our own script averages the atoms' charges, and gives any maximum of the density on a bond between two like atoms of a non-metal or metalloid to those atoms.", "The values leave out spin–orbit coupling.", "The remaining notes are on the crystal's structure and ground state.", "With spin–orbit coupling a gap in r²SCAN+rVV10 is usually too narrow, so it needn't be nearer the real one than the gap without."], "caution": "The crystal's structure or ground state is in some doubt; see the notes after the results.", "values": {"mean_charges_e": {"Rb": 0.82, "U": 2.46, "O": -1.08, "S": -1.0}, "mean_basin_volumes_Å3": {"Rb": 27.4, "U": 16.5, "O": 15.1, "S": 33.4}}, "structure": {"cell": {"a": 4.182, "b": 5.269, "c": 16.97}, "sites": [["Rb", "4i", 0, 0, 0.3444], ["U", "2a", 0, 0, 0], ["O", "2b", 0, 0.5, 0.5], ["S", "2d", 0.5, 0, 0.5], ["S", "4i", 0, 0, 0.1462]], "relaxed_in": "r²SCAN+rVV10", "starting_structure": "a calculated one from the Alexandria database"}, "ground_state": {"method": "r²SCAN+rVV10", "program": "our DFT code", "energy_above_hull_meV_per_atom": 44, "magnetic_order": "none"}, "notes_on_the_results": {"notes": ["The remaining notes are on the crystal's structure and ground state.", "At its size, the gap in r²SCAN+rVV10 is typically 20 to 40% too narrow, by our tests, and can be under half the real one."]}, "run_times": {"this_property": ["Our DFT code, r²SCAN+rVV10 single point with Bader charges (7 atoms, 240 k-points): 49 s on 4 vCPUs (Intel Xeon)."]}}